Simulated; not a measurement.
{"formula": "In4Sn4Bi", "space_group": "I4/mmm", "property": "electric field gradients and quadrupole couplings", "method": {"name": "r²SCAN", "program": "dft", "known_error": "In our tests on 74 crystals, 83 quadrupole couplings of various elements lay typically 10% from the measured ones, and within 25% four times in five, though small ones can be far off."}, "notes": ["The gradients are for atoms at rest. Vzz is the tensor's principal value of largest size. A coupling is the size of eQVzz/h, for the isotope's tabulated quadrupole moment Q (Stone, IAEA, INDC(NDS)-0833, 2021, and for Bi arXiv:2503.19488). The gradients are calculated with harder PAW data than usual, which can change the gradients at elements other than Bi by about a tenth.", "Spin–orbit coupling is left out, which can move the gradients at and beside In, Sn and Bi. In our tests it moved some heavy elements' by next to nothing, and Bi's in Bi₂Se₃ by over half.", "The remaining notes are on the crystal's structure and ground state.", "r²SCAN puts grey tin, the reference for Sn, about 0.1 eV per atom too far below white tin, the metal (against the real difference in Mehl et al., arXiv:2010.07168). So a metal's formation energy can be about 0.1 eV too high for each Sn atom, as our fit to measured intermetallics also finds, with a wide scatter. That changes its energy above the hull only where elemental Sn is a competing phase."], "caution": "Some of these results are doubtful; see the notes after them.", "values": {"sites": {"In": {"Vzz_1e21_V_per_m2": 1.84, "asymmetry": 0.69, "isotope": "115In", "quadrupole_coupling_size_MHz": 34.4, "highest_NQR_line_MHz": 5.51}, "Sn": {"Vzz_1e21_V_per_m2": -2.31, "asymmetry": 0.37}, "Bi": {"Vzz_1e21_V_per_m2": 10.3, "asymmetry": 0.0, "Vzz_axis": "along c", "isotope": "209Bi", "quadrupole_coupling_size_MHz": 106, "highest_NQR_line_MHz": 17.6}}}, "structure": {"cell": {"a": 9.958, "c": 5.001}, "sites": [["In", "8i", 0.3362, 0, 0], ["Sn", "8h", 0.3314, 0.3314, 0], ["Bi", "2a", 0, 0, 0]], "relaxed_in": "r²SCAN", "starting_structure": "a calculated one from the Alexandria database"}, "ground_state": {"method": "r²SCAN", "program": "dft", "energy_above_hull_meV_per_atom": 147, "magnetic_order": "none"}, "notes_on_the_results": {"notes": ["At Bi, a coarser mesh of k-points changes the gradient by 15%.", "By Löwdin's projections, Bi's p orbital along the axis of Vzz holds 0.96 electrons, and the two across it 1.00 each on average. These counts move charge from anions to cations, so they compare only between sites with like neighbours, and to about 0.03 electron. In our tests an imbalance of under 0.2 electron followed the gradient poorly.", "At In and Sn, a coarser mesh of k-points may change the gradient by up to a quarter, or by 0.04 × 10²¹ V/m² where it is small."]}, "run_times": {"this_property": ["r²SCAN single point with electric field gradients, 2 runs (9 atoms, 800 eV cutoff): 33 s (1,029 k-points) and 56 s (2,048 k-points) on 16 vCPUs (AMD EPYC).", "r²SCAN single point (9 atoms, 360 k-points): 20 s on 4 vCPUs (AMD EPYC).", "Together these used 25 vCPU-minutes."]}}